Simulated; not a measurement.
{"formula": "Ti5TaNb6", "space_group": "Cmmm", "property": "relaxed structure and formation energy", "method": {"name": "r²SCAN", "program": "dft", "known_error": "On alloys and other crystals with few anions or none in our tests, it missed measured formation enthalpies by 0.05 eV per atom and volumes by 1.5% on average. Its competing phases and elements may have used any of our builds. Put on one zero, their energies agreed within 0.13 meV per atom in nine of ten, but about one magnetic run in fifty ended in another state."}, "notes": ["A learned potential took the relaxation's first steps, and DFT finished it. No distortion of lower symmetry was looked for, except any that an order of spins or orbitals brings, so the crystal may be unstable against one.", "The values with spin–orbit coupling rest on a further run, with no atom moved and the spins started along c. All the others leave it out.", "The hull is built from a list of measured and predicted phases of these elements, in the same method. Most of those were relaxed by a learned potential and then loosely by DFT, which in a few left the potential's cell as it was.", "In our tests the cohesive energies of 22 transition metals missed by 0.4 eV per atom on average, and a compound carries its elements' errors in proportion.", "The states at the Fermi level are averaged over about 0.1 eV.", "A label such as Ti1 counts that element's sites, in the structure's order.", "The formation energy is relative to ω-Ti (lower in r²SCAN than its usual form), bcc Ta and bcc Nb.", "Our list of phases has no other structure of this formula, so none was compared.", "r²SCAN can give a metal moments that are too large, or that the real one lacks, and can choose the wrong order."], "structure": {"cell": {"a": 4.627, "b": 14.04, "c": 6.573}, "sites": [["Ti", "2a", 0, 0, 0], ["Ti", "4i", 0, 0.3332, 0], ["Ti", "4j", 0, 0.331, 0.5], ["Ta", "2d", 0, 0, 0.5], ["Nb", "4l", 0, 0.5, 0.2521], ["Nb", "8n", 0, 0.1654, 0.2519]], "relaxed_in": "r²SCAN", "before_relaxation": {"source": "a calculated one from the Alexandria database", "space_group": "Cmmm", "cell": {"a": 4.645, "b": 13.894, "c": 6.555}, "sites": [["Ti", "2a", 0, 0, 0], ["Ti", "4i", 0, 0.3325, 0], ["Ti", "4j", 0, 0.3303, 0.5], ["Ta", "2d", 0, 0, 0.5], ["Nb", "4l", 0, 0.5, 0.2511], ["Nb", "8n", 0, 0.1655, 0.2509]]}}, "values": {"formation_energy_eV_per_atom": 0.075, "energy_above_hull_meV_per_atom": 77, "cohesive_energy_eV_per_atom": 5.76, "band_gap_eV": 0.0, "states_at_fermi_level_per_eV_per_atom": 1.31, "unenhanced_sommerfeld_coefficient_mJ_per_K2_per_mol_of_atoms": 3.08, "density_g_per_cm3": 7.61, "volume_Å3_per_atom": 17.79, "magnetic_order": "antiferromagnetic", "kind_of_order_is_decided_in_this_method": true, "net_moment_μB_per_formula_unit": 0.0, "formation_energy_with_spin_orbit_eV_per_atom": 0.074, "band_gap_with_spin_orbit_eV": 0.0, "states_at_fermi_level_with_spin_orbit_per_eV_per_atom": 1.31, "dimensions_of_bonding": 3, "is_polar": false, "nearest_neighbours_Å": {"Ta–Nb": 2.83, "Ti–Nb": 2.83}, "neighbours": {"Ti1": "8 Nb at 2.85 Å, 2 Ta at 3.29 Å and 4 Ti at 3.29 Å", "Ti2": "8 Nb (4 at 2.85, 2 at 2.87 and 2 at 2.88 Å) and 6 Ti at 3.29 Å", "Ti3": "8 Nb (4 at 2.83, 2 at 2.84 and 2 at 2.88 Å), 4 Ti (2 at 3.24 and 2 at 3.29 Å) and 2 Ta at 3.31 Å", "Ta": "8 Nb (4 at 2.83 and 4 at 2.84 Å) and 6 Ti (2 at 3.29 and 4 at 3.31 Å)", "Nb1": "2 Ta at 2.83 Å, 6 Ti (2 at 2.85, 2 at 2.87 and 2 at 2.88 Å) and 6 Nb (1 at 3.26, 4 at 3.28 and 1 at 3.31 Å)", "Nb2": "7 Ti at 2.83 to 2.88 Å, 1 Ta at 2.84 Å and 6 Nb at 3.26 to 3.32 Å"}, "lowest_mixture_of_other_formulas": [{"formula": "Ti", "share_of_atoms": 0.417}, {"formula": "Ta3Nb13", "space_group": "Amm2", "share_of_atoms": 0.375, "formation_energy_eV_per_atom": -0.003, "structure_is_from": "Alexandria"}, {"formula": "TaNb15", "space_group": "Cmmm", "share_of_atoms": 0.208, "formation_energy_eV_per_atom": -0.001, "structure_is_by_analogy": true}], "energy_above_that_mixture_meV_per_atom": 77}, "run_times": {"relaxation_and_ground_state": ["The learned potential PET-MAD, first guess at the structure, which DFT may not use (12 atoms): 19 s on 4 vCPUs (AMD EPYC).", "r²SCAN single point, 7 runs (12 atoms): from 14 s (160 k-points, light settings) to 35 s (160 k-points, spin-polarised, light settings) on 4 vCPUs (AMD EPYC), summing to 2.9 min.", "r²SCAN single point, 10 runs (spin-polarised): from 18 s (24 atoms, 80 k-points, light settings) to 90 s (24 atoms, 96 k-points, light settings) on 16 vCPUs, summing to 6.6 min.", "r²SCAN relaxation, 3 runs (spin-polarised): from 30 s (24 atoms, 100 k-points, 6 steps) to 43 s (12 atoms, 200 k-points, 7 steps) on 16 vCPUs (AMD EPYC), summing to 1.9 min.", "r²SCAN single point, 3 runs (24 atoms, 96 k-points, spin-polarised, light settings): 88 s to 2.2 min each on 16 vCPUs (AMD EPYC), summing to 5.5 min.", "r²SCAN single point with band energies (24 atoms, 216 k-points, bands at 115 k-points, spin-polarised): 96 s on 16 vCPUs (AMD EPYC).", "r²SCAN single point with density of states (24 atoms, 64 k-points, 512-point k-mesh for the density of states, spin-polarised): 52 s on 16 vCPUs (AMD EPYC).", "r²SCAN+SOC single point with density of states (24 atoms, 64 k-points, 512-point k-mesh for the density of states): 2.9 min on 16 vCPUs (AMD EPYC).", "Together these used 5.4 vCPU-hours."]}}